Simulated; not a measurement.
{"material": "Si₀.₈₇₅Ge₀.₁₂₅/Si₀.₈₇₅Sn₀.₁₂₅ on Ge(001)", "family": "junctions of silicon, germanium and tin", "design": {"substrate": "Ge", "face": "001", "first": "Si0.875Ge0.125", "second": "Si0.875Sn0.125"}, "junction": "Si₀.₈₇₅Ge₀.₁₂₅/Si₀.₈₇₅Sn₀.₁₂₅ on Ge(001)", "substrate": "Ge", "face": "001", "method": "VASP 6.6.1, with our DFT code for larger cells. Each layer is strained to the substrate's lattice and relaxed in r²SCAN+rVV10. Its band edges are HSE06's, plus the shift that spin–orbit coupling gives the valence edge in r²SCAN. A superlattice of the two, relaxed in r²SCAN, lines them up. An alloy's conduction edge is the centre of its lowest unfolded valley. An alloy's valence edge comes from the centre of its cell's three top levels, split again by the standard three-band formula, with its parents' calculated splitting under this strain and the cell's own strength of spin–orbit coupling. For both layers, our DFT code then relaxed the small cell and several random ones of 256 atoms in r²SCAN+rVV10, under the same strain, and calculated their levels in HSE06. The random cells' mean edges take the place of the small cell's. They are lined up with that cell by the mean potential at their atoms. The two programs' energies are matched at the small cell's highest filled and lowest empty levels, and our DFT code's unfolded weights are scaled to match VASP's in the small cell. The superlattice, the spin–orbit shift and the structures that are shown are the small cell's. In each random cell, the top levels that the strain leaves within 0.1 eV of the highest are averaged and split again, and a valley's centre leaves out levels over 1 eV above its median.", "check_against_measurements": {"summary": "Against 19 measured junctions on (001), the barrier for holes missed by 0.10 eV on average, which passed narrowly. Most were measured by only one laboratory each, 17 have pure silicon as one side, and only three differ in tin, by up to 10%. The four barriers for electrons all join silicon to alloys with at most 35% germanium, so those in germanium-rich or tin alloys are unchecked, as are junctions of germanium with its tin alloys, the (110) face and the gaps.", "properties": {"barrier for holes": {"bar": "met", "least_change_taken_as_resolved": "0.2 eV"}, "barrier for electrons": {"bar": "missed, with only four measured junctions against the six needed, though those were 0.05 eV off on average", "least_change_taken_as_resolved": "0.2 eV"}}}, "limits": "The atoms are at rest and the interfaces abrupt. Each layer is taken as coherent and uniform, whether or not it could be grown so. This method's gaps are mostly too small, by up to about 0.3 eV in cubic III–V compounds, 0.5 in cubic II–VI ones and 0.9 in ZnO, so it can close a narrow gap that is really open. The random cells' standard errors are only from the scatter between them, and their edges aren't known to have converged with their size. A widely spread valley's centre is only a rough stand-in for a band edge, since real states lie below it. It depends a little on how the two programs' energies are matched, and on how far up its levels are counted. Alloys of very unlike anions can have partly localised states above their valence edge. The check against measurements was made without the larger cells, so it doesn't test that step.", "definition": "A barrier is the step in energy that a carrier meets in passing from the first layer into the second, as the mean of the superlattice's two interfaces. For electrons it is the second layer's conduction edge less the first's, and for holes the first layer's valence edge less the second's.", "barriers_eV": {"HSE06": {"electrons": 0.221, "holes": 0.024}, "HSE06 with spin–orbit coupling": {"electrons": 0.221, "holes": -0.0}}, "alignment_as_calculated": "of type II, with electrons in the first layer and holes in the second, whose edges lie 0.51 eV apart, though its smaller barrier is near enough to zero for the method's error to change the type", "first_layer": {"material": "Si0.875Ge0.125", "cell": "one special quasirandom structure of 32 atoms, and 4 random cells of 256 for its edges", "unstrained_a_by_Vegards_law_A": 5.459, "mean_strain_in_plane_percent": 3.5, "strain_along_growth_axis_percent": -2.81, "mean_tensile_stress_in_plane_GPa": 5.7, "mean_bond_lengths_A": {"Ge–Ge": 2.464, "Si–Ge": 2.423, "Si–Si": 2.389}, "band_gap_eV": {"HSE06": 0.515, "HSE06 with spin–orbit coupling": 0.512}, "standard_errors_of_the_random_cells_mean_eV": {"valence_edge": 0.001, "conduction_edge": 0.001, "gap": 0.001}, "HSE06_valleys_above_conduction_edge_eV": {"Δ": [0.55, 0.55, 0.0], "X": [0.66, 0.66, 0.21], "L": [0.94, 0.94, 0.94, 0.94], "Γ": [2.26]}, "splitting_of_top_two_valence_bands_from_its_parents_under_this_strain_eV": 0.419, "small_cells_own_highest_level_above_the_valence_edge_eV": 0.007, "structure_before_relaxing": {"cell_A": [[7.99, 0.0, 0.0], [0.0, 7.99, 0.0], [0.0, 0.0, 10.571]], "symbols": ["Si", "Si", "Si", "Si", "Si", "Si", "Si", "Si", "Si", "Si", "Si", "Si", "Si", "Si", "Si", "Si", "Si", "Si", "Si", "Ge", "Si", "Ge", "Si", "Ge", "Si", "Si", "Si", "Si", "Si", "Si", "Ge", "Si"], "positions_A": [[0.0, 0.0, 0.661], [1.998, 0.0, 1.982], [1.998, 1.998, 3.303], [0.0, 1.998, 4.625], [0.0, 0.0, 5.946], [1.998, 0.0, 7.267], [1.998, 1.998, 8.589], [0.0, 1.998, 9.91], [0.0, 3.995, 0.661], [1.998, 3.995, 1.982], [1.998, 5.993, 3.303], [0.0, 5.993, 4.625], [0.0, 3.995, 5.946], [1.998, 3.995, 7.267], [1.998, 5.993, 8.589], [0.0, 5.993, 9.91], [3.995, 0.0, 0.661], [5.993, 0.0, 1.982], [5.993, 1.998, 3.303], [3.995, 1.998, 4.625], [3.995, 0.0, 5.946], [5.993, 0.0, 7.267], [5.993, 1.998, 8.589], [3.995, 1.998, 9.91], [3.995, 3.995, 0.661], [5.993, 3.995, 1.982], [5.993, 5.993, 3.303], [3.995, 5.993, 4.625], [3.995, 3.995, 5.946], [5.993, 3.995, 7.267], [5.993, 5.993, 8.589], [3.995, 5.993, 9.91]]}, "structure_after_relaxing": {"cell_A": [[7.99, 0.0, 0.0], [0.0, 7.99, 0.0], [0.0, 0.0, 10.611]], "symbols": ["Si", "Si", "Si", "Si", "Si", "Si", "Si", "Si", "Si", "Si", "Si", "Si", "Si", "Si", "Si", "Si", "Si", "Si", "Si", "Ge", "Si", "Ge", "Si", "Ge", "Si", "Si", "Si", "Si", "Si", "Si", "Ge", "Si"], "positions_A": [[0.004, -0.0, 0.662], [1.99, -0.004, 1.994], [1.973, 2.001, 3.29], [0.008, 2.0, 4.63], [0.029, -0.001, 5.937], [1.99, -0.007, 7.295], [1.973, 1.998, 8.6], [0.004, 2.002, 9.951], [0.008, 3.996, 0.668], [1.99, 3.999, 1.995], [1.994, 5.989, 3.317], [0.004, 5.989, 4.638], [0.004, 3.995, 5.958], [1.99, 4.002, 7.296], [1.993, 5.992, 8.628], [0.029, 5.989, 9.974], [3.991, -0.021, 0.689], [6.0, -0.007, 1.989], [6.017, 1.997, 3.295], [3.988, 2.001, 4.632], [3.967, -0.021, 5.964], [6.001, 0.019, 7.274], [6.018, 2.023, 8.62], [3.991, 2.002, 9.952], [3.987, 4.017, 0.695], [6.0, 4.003, 1.99], [5.997, 5.993, 3.322], [3.991, 5.989, 4.64], [3.992, 4.016, 5.985], [6.0, 3.978, 7.276], [5.996, 5.966, 8.651], [3.966, 5.989, 9.976]]}}, "second_layer": {"material": "Si0.875Sn0.125", "cell": "one special quasirandom structure of 32 atoms, and 4 random cells of 256 for its edges", "unstrained_a_by_Vegards_law_A": 5.569, "mean_strain_in_plane_percent": 1.45, "strain_along_growth_axis_percent": -1.25, "mean_tensile_stress_in_plane_GPa": 2.4, "mean_bond_lengths_A": {"Si–Si": 2.387, "Si–Sn": 2.549, "Sn–Sn": 2.704}, "band_gap_eV": {"HSE06": 0.76, "HSE06 with spin–orbit coupling": 0.733}, "standard_errors_of_the_random_cells_mean_eV": {"valence_edge": 0.008, "conduction_edge": 0.003, "gap": 0.007}, "HSE06_valleys_above_conduction_edge_eV": {"Δ": [0.23, 0.23, 0.0], "X": [0.34, 0.34, 0.15], "L": [0.81, 0.81, 0.81, 0.81], "Γ": [1.9]}, "splitting_of_top_two_valence_bands_from_its_parents_under_this_strain_eV": 0.15, "small_cells_own_highest_level_above_the_valence_edge_eV": 0.033, "structure_before_relaxing": {"cell_A": [[7.99, 0.0, 0.0], [0.0, 7.99, 0.0], [0.0, 0.0, 10.988]], "symbols": ["Si", "Si", "Si", "Si", "Si", "Si", "Si", "Si", "Si", "Si", "Si", "Si", "Si", "Si", "Si", "Si", "Si", "Si", "Si", "Sn", "Si", "Sn", "Si", "Sn", "Si", "Si", "Si", "Si", "Si", "Si", "Sn", "Si"], "positions_A": [[0.0, 0.0, 0.687], [1.998, 0.0, 2.06], [1.998, 1.998, 3.434], [0.0, 1.998, 4.807], [0.0, 0.0, 6.181], [1.998, 0.0, 7.554], [1.998, 1.998, 8.928], [0.0, 1.998, 10.301], [0.0, 3.995, 0.687], [1.998, 3.995, 2.06], [1.998, 5.993, 3.434], [0.0, 5.993, 4.807], [0.0, 3.995, 6.181], [1.998, 3.995, 7.554], [1.998, 5.993, 8.928], [0.0, 5.993, 10.301], [3.995, 0.0, 0.687], [5.993, 0.0, 2.06], [5.993, 1.998, 3.434], [3.995, 1.998, 4.807], [3.995, 0.0, 6.181], [5.993, 0.0, 7.554], [5.993, 1.998, 8.928], [3.995, 1.998, 10.301], [3.995, 3.995, 0.687], [5.993, 3.995, 2.06], [5.993, 5.993, 3.434], [3.995, 5.993, 4.807], [3.995, 3.995, 6.181], [5.993, 3.995, 7.554], [5.993, 5.993, 8.928], [3.995, 5.993, 10.301]]}, "structure_after_relaxing": {"cell_A": [[7.99, 0.0, 0.0], [0.0, 7.99, 0.0], [0.0, 0.0, 10.999]], "symbols": ["Si", "Si", "Si", "Si", "Si", "Si", "Si", "Si", "Si", "Si", "Si", "Si", "Si", "Si", "Si", "Si", "Si", "Si", "Si", "Sn", "Si", "Sn", "Si", "Sn", "Si", "Si", "Si", "Si", "Si", "Si", "Sn", "Si"], "positions_A": [[0.022, -0.0, 0.688], [1.962, -0.016, 2.089], [1.883, 2.011, 3.317], [0.04, 2.011, 4.75], [0.131, -0.009, 6.032], [1.947, -0.039, 7.556], [1.886, 1.997, 8.835], [0.029, 2.025, 10.323], [0.043, 4.007, 0.712], [1.963, 4.008, 2.09], [1.976, 5.968, 3.437], [0.022, 5.975, 4.778], [0.025, 4.002, 6.128], [1.963, 4.027, 7.563], [1.967, 5.988, 8.972], [0.131, 5.984, 10.435], [3.975, -0.088, 0.812], [6.03, -0.037, 2.063], [6.11, 1.994, 3.343], [3.962, 2.007, 4.761], [3.849, -0.114, 6.164], [6.025, 0.069, 7.463], [6.119, 2.125, 8.925], [3.981, 2.018, 10.327], [3.96, 4.089, 0.838], [6.032, 4.03, 2.067], [6.016, 5.992, 3.465], [3.972, 5.964, 4.793], [3.98, 4.085, 6.258], [6.036, 3.941, 7.464], [5.998, 5.89, 9.078], [3.849, 5.981, 10.45]]}}, "superlattice_before_relaxing": {"cell_A": [[7.99, 0.0, 0.0], [0.0, 7.99, 0.0], [0.0, 0.0, 32.415]], "symbols": ["Si", "Si", "Si", "Si", "Si", "Si", "Si", "Si", "Si", "Si", "Si", "Si", "Si", "Si", "Si", "Si", "Si", "Si", "Si", "Ge", "Si", "Ge", "Si", "Ge", "Si", "Si", "Si", "Si", "Si", "Si", "Ge", "Si", "Si", "Si", "Si", "Si", "Si", "Si", "Si", "Si", "Si", "Si", "Si", "Ge", "Si", "Si", "Si", "Si", "Si", "Si", "Si", "Si", "Si", "Si", "Si", "Si", "Si", "Si", "Si", "Si", "Si", "Si", "Si", "Si", "Si", "Si", "Si", "Sn", "Si", "Sn", "Si", "Sn", "Si", "Si", "Si", "Si", "Si", "Si", "Sn", "Si", "Si", "Si", "Si", "Si", "Si", "Si", "Si", "Si", "Si", "Si", "Si", "Sn", "Si", "Si", "Si", "Si"], "positions_A": [[0.004, 7.99, 0.662], [1.99, 7.987, 1.994], [1.973, 2.001, 3.29], [0.008, 2.0, 4.63], [0.029, 7.99, 5.937], [1.99, 7.984, 7.295], [1.973, 1.998, 8.6], [0.004, 2.002, 9.951], [0.008, 3.996, 0.668], [1.99, 3.999, 1.995], [1.994, 5.989, 3.317], [0.004, 5.989, 4.638], [0.004, 3.995, 5.958], [1.99, 4.002, 7.296], [1.993, 5.992, 8.628], [0.029, 5.989, 9.974], [3.991, 7.97, 0.689], [6.0, 7.983, 1.989], [6.017, 1.997, 3.295], [3.988, 2.001, 4.632], [3.967, 7.969, 5.964], [6.001, 0.019, 7.274], [6.018, 2.023, 8.62], [3.991, 2.002, 9.952], [3.987, 4.017, 0.695], [6.0, 4.003, 1.99], [5.997, 5.993, 3.322], [3.991, 5.989, 4.64], [3.992, 4.016, 5.985], [6.0, 3.978, 7.276], [5.996, 5.966, 8.651], [3.966, 5.989, 9.976], [0.004, 7.99, 11.273], [1.99, 7.987, 12.606], [1.973, 2.001, 13.901], [0.008, 2.0, 15.241], [0.008, 3.996, 11.28], [1.99, 3.999, 12.607], [1.994, 5.989, 13.929], [0.004, 5.989, 15.249], [3.991, 7.97, 11.3], [6.0, 7.983, 12.6], [6.017, 1.997, 13.906], [3.988, 2.001, 15.244], [3.987, 4.017, 11.306], [6.0, 4.003, 12.601], [5.997, 5.993, 13.934], [3.991, 5.989, 15.251], [0.022, 7.99, 16.605], [1.962, 7.974, 18.006], [1.883, 2.011, 19.234], [0.04, 2.011, 20.667], [0.131, 7.981, 21.95], [1.947, 7.951, 23.473], [1.886, 1.997, 24.752], [0.029, 2.025, 26.24], [0.043, 4.007, 16.63], [1.963, 4.008, 18.007], [1.976, 5.968, 19.355], [0.022, 5.975, 20.695], [0.025, 4.002, 22.045], [1.963, 4.027, 23.48], [1.967, 5.988, 24.889], [0.131, 5.984, 26.353], [3.975, 7.902, 16.729], [6.03, 7.953, 17.98], [6.11, 1.994, 19.26], [3.962, 2.007, 20.678], [3.849, 7.876, 22.082], [6.025, 0.069, 23.38], [6.119, 2.125, 24.842], [3.981, 2.018, 26.244], [3.96, 4.089, 16.755], [6.032, 4.03, 17.984], [6.016, 5.992, 19.382], [3.972, 5.964, 20.711], [3.98, 4.085, 22.175], [6.036, 3.941, 23.382], [5.998, 5.89, 24.995], [3.849, 5.981, 26.367], [0.022, 7.99, 27.604], [1.962, 7.974, 29.004], [1.883, 2.011, 30.232], [0.04, 2.011, 31.666], [0.043, 4.007, 27.628], [1.963, 4.008, 29.005], [1.976, 5.968, 30.353], [0.022, 5.975, 31.694], [3.975, 7.902, 27.728], [6.03, 7.953, 28.979], [6.11, 1.994, 30.259], [3.962, 2.007, 31.677], [3.96, 4.089, 27.754], [6.032, 4.03, 28.983], [6.016, 5.992, 30.38], [3.972, 5.964, 31.709]]}, "superlattice_after_relaxing": {"cell_A": [[7.99, 0.0, 0.0], [0.0, 7.99, 0.0], [0.0, 0.0, 32.415]], "symbols": ["Si", "Si", "Si", "Si", "Si", "Si", "Si", "Si", "Si", "Si", "Si", "Si", "Si", "Si", "Si", "Si", "Si", "Si", "Si", "Ge", "Si", "Ge", "Si", "Ge", "Si", "Si", "Si", "Si", "Si", "Si", "Ge", "Si", "Si", "Si", "Si", "Si", "Si", "Si", "Si", "Si", "Si", "Si", "Si", "Ge", "Si", "Si", "Si", "Si", "Si", "Si", "Si", "Si", "Si", "Si", "Si", "Si", "Si", "Si", "Si", "Si", "Si", "Si", "Si", "Si", "Si", "Si", "Si", "Sn", "Si", "Sn", "Si", "Sn", "Si", "Si", "Si", "Si", "Si", "Si", "Sn", "Si", "Si", "Si", "Si", "Si", "Si", "Si", "Si", "Si", "Si", "Si", "Si", "Sn", "Si", "Si", "Si", "Si"], "positions_A": [[-0.014, 7.987, 0.622], [1.975, 7.965, 1.972], [1.974, 2.005, 3.25], [0.012, 2.003, 4.614], [0.032, 7.999, 5.949], [1.993, 7.987, 7.31], [1.976, 1.999, 8.623], [0.007, 2.002, 9.978], [-0.013, 4.004, 0.609], [1.976, 4.023, 1.958], [1.968, 5.987, 3.324], [0.007, 5.988, 4.672], [0.007, 3.987, 5.972], [1.993, 3.997, 7.311], [1.994, 5.991, 8.647], [0.032, 5.987, 10.003], [4.005, 7.869, 0.716], [6.012, 7.963, 1.997], [6.014, 2.0, 3.279], [3.982, 2.003, 4.618], [3.964, 7.971, 5.964], [5.998, 0.024, 7.286], [6.016, 2.024, 8.645], [3.989, 2.002, 9.98], [4.005, 4.122, 0.703], [6.012, 4.025, 1.988], [6.02, 5.992, 3.347], [3.987, 5.988, 4.635], [3.989, 4.014, 5.987], [5.998, 3.973, 7.289], [5.997, 5.965, 8.67], [3.964, 5.987, 10.006], [0.008, 7.99, 11.307], [1.995, 7.989, 12.65], [1.975, 1.991, 13.978], [-0.009, 1.988, 15.312], [0.013, 3.994, 11.32], [1.995, 3.991, 12.665], [2.002, 5.994, 13.979], [-0.011, 5.994, 15.264], [3.989, 7.972, 11.329], [5.997, 7.984, 12.627], [6.019, 1.99, 13.948], [4.008, 1.989, 15.315], [3.984, 4.011, 11.343], [5.997, 3.997, 12.637], [5.99, 5.995, 13.955], [4.008, 5.994, 15.31], [-0.007, 7.952, 16.616], [1.979, 7.952, 17.951], [1.883, 2.019, 19.154], [0.061, 2.013, 20.633], [0.141, 7.976, 21.914], [1.947, 7.95, 23.454], [1.885, 1.998, 24.732], [0.035, 2.031, 26.227], [-0.016, 4.024, 16.594], [1.978, 4.021, 17.898], [2.0, 5.954, 19.304], [0.03, 5.968, 20.646], [0.033, 4.003, 22.016], [1.963, 4.028, 23.462], [1.967, 5.988, 24.873], [0.139, 5.983, 26.344], [4.007, 7.96, 16.672], [6.018, 7.962, 17.986], [6.113, 1.992, 19.264], [3.944, 2.01, 20.645], [3.844, 7.879, 22.057], [6.029, 0.069, 23.355], [6.12, 2.127, 24.828], [3.975, 2.024, 26.234], [4.014, 4.017, 16.651], [6.018, 4.012, 17.98], [5.995, 5.985, 19.362], [3.968, 5.958, 20.698], [3.977, 4.079, 22.158], [6.039, 3.94, 23.36], [5.998, 5.889, 24.985], [3.841, 5.978, 26.362], [0.027, 7.996, 27.588], [1.955, 7.989, 29.008], [1.879, 1.99, 30.304], [-0.024, 1.994, 31.689], [0.057, 4.007, 27.631], [1.956, 4.006, 29.062], [1.967, 6.008, 30.382], [-0.01, 6.002, 31.713], [3.966, 7.906, 27.718], [6.032, 7.957, 28.949], [6.107, 1.998, 30.218], [4.014, 1.994, 31.695], [3.941, 4.09, 27.763], [6.033, 4.037, 28.958], [6.022, 5.999, 30.348], [4.003, 6.002, 31.687]]}, "run_times": ["r²SCAN+rVV10 relaxation of the 32-atom cell in our DFT code, 2 runs (32 atoms): 12 s each on 16 vCPUs (AMD EPYC, Intel Xeon).", "HSE06 levels of the 32-atom cell in our DFT code, 2 runs (32 atoms): 12 to 17 s each on 16 vCPUs (AMD EPYC).", "r²SCAN+rVV10 relaxation of a random cell of 256 atoms in our DFT code, 8 runs (256 atoms): 85 to 121 s each on 32 vCPUs (AMD EPYC, Intel Xeon).", "HSE06 levels of a random cell of 256 atoms in our DFT code, 5 runs (256 atoms): 18 to 24 s each on one H100.", "HSE06 levels of a random cell of 256 atoms in our DFT code, 3 runs (256 atoms): 14 to 17 s each on one H200."]}